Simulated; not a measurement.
{"formula": "Sc3Si", "space_group": "P4_2/n", "property": "pair of antisites", "of": {"defect": "Sc and Si on each other's sites", "charge": 0}, "method": {"name": "r²SCAN supercell, relaxed in a fixed cell", "program": "dft", "known_error": "It wasn't checked against measurement; in our tests larger cells changed it by up to 0.52 eV, and may change it by more where the two atoms aren't neighbours or leave their sites."}, "notes": ["An element's sites are numbered in the order in which the structure lists them."], "caution": "Some of these results are doubtful; see the notes after them.", "structure": {"origin_choice": 2, "cell": {"a": 11.06, "c": 5.64}, "sites": [["Sc", "8g", 0.034, 0.5834, 0.2279], ["Sc", "8g", 0.1114, 0.2106, 0.0313], ["Sc", "8g", 0.1344, 0.6651, 0.7147], ["Si", "8g", 0.0484, 0.2006, 0.5341]], "relaxed_in": "r²SCAN", "starting_structure": "a calculated one from the Alexandria database"}, "values": {"energy_to_exchange_two_nearby_atoms_eV": null}, "ground_state": {"method": "r²SCAN", "program": "dft", "energy_above_hull_meV_per_atom": 36, "magnetic_order": "ferromagnetic", "kind_of_order_is_decided_in_this_method": false}, "notes_on_the_results": {"notes": ["Those differ slightly, which adds to the error of any difference between the runs, and can by itself fail a check.", "Its energy isn't settled. It changes the moments of atoms over 5.1 Å away by up to 0.5 μB, so the supercell has left the crystal's magnetic state. In a supercell of 64 atoms that repeats every 11.3 Å, the calculation gave 2.35 eV for the exchange of Sc3–Si (2.87 Å). The swap is set against the supercell relaxed without it, which lies 0.11 eV under the undistorted crystal. The cell's net moment changed by −9.78 μB. A lone swap's energy in this crystal may be very different, so nothing here counts as a value. A learned potential (PET-OMat) gave DFT its first guess. Sc2–Si (2.77 Å) doesn't count, since on relaxing one of the two atoms goes back to its own site.", "The remaining notes are on the crystal's structure and ground state.", "The magnetic order is undecided, since the lowest states are too close to rank with confidence. DFT often gives a metal weak moments that the real one lacks, so this one's may not be real."]}, "run_times": {"this_property": ["The learned potential PET-OMat, relaxations of a supercell with an antisite pair (64 atoms, 9 defect positions): 41 s on 16 vCPUs (AMD EPYC).", "r²SCAN relaxation in a fixed cell, 10 runs (64 atoms, 3×3×3 k-mesh, spin-polarised): from 20 min (5 steps) to 72 min (11 steps) on 16 vCPUs (Intel Xeon), summing to 6.2 h.", "r²SCAN single point, 19 runs (spin-polarised): from 36 s (32 atoms, 54 k-points) to 34 min (64 atoms, 3×3×3 k-mesh) on 16 vCPUs, summing to 5.7 h.", "r²SCAN single point, with its SCF unconverged (64 atoms, 3×3×3 k-mesh, spin-polarised): 59 min on 16 vCPUs (Intel Xeon).", "r²SCAN single point (64 atoms, 3×3×3 k-mesh, spin-polarised): 2.0 h on 32 vCPUs (AMD EPYC).", "r²SCAN relaxation in a fixed cell, with its SCF unconverged (64 atoms, 3×3×3 k-mesh, spin-polarised, 4 steps): 74 min on 16 vCPUs (AMD EPYC).", "r²SCAN relaxation in a fixed cell (64 atoms, 3×3×3 k-mesh, spin-polarised, 7 steps): 9.3 h on 32 vCPUs (AMD EPYC).", "Together these used 588 vCPU-hours.", "Its runs, timed or not, include those on the perfect crystal."]}}